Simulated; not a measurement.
{"formula": "Ir2Zn2Ga", "space_group": "P4/mbm", "property": "orbital make-up of the electronic states", "method": {"name": "r²SCAN, with Löwdin's projections of the states", "program": "our DFT code", "known_error": "In our tests on 61 crystals, our DFT code and VASP agreed within 0.05 eV on a centre and 1 point on a share nine times in ten, but another choice of orbitals often changes a share by 10 to 60% of itself, and typically moves a centre by 0.1 eV, or by 0.3 for an early metal's d and 0.7 for a metal's p."}, "notes": ["Our DFT code projects the states on free atoms' orbitals, made orthogonal by Löwdin's method, and our own script averages over energy, so counts and shares are approximate.", "A shell's centre is the mean energy of the middle 80% of its filled states, over all its element's atoms, and its marks are the means around their 10% and 90% points. Its count includes its share of the bonds, so a formally empty shell has one too.", "In our tests against measurement (in arXiv:1505.05245 and arXiv:2007.11150), r²SCAN put the d states of Zn and Cd 1.6 to 3.2 eV too high.", "Energies are from the Fermi level, and states are counted down to −12 eV, or −17 for Zn 3d, Ga 4s and Ga 4p. A shell may have gaps between its marks, so its centre is a mean and needn't be a level. Weight in a distant band can pull a mark far out, and the centre too.", "Densities of states are of both spins, and are converged to about 5%, except beside narrow peaks and in dips. Those at the Fermi level are averaged over about 0.1 eV, so beside a steep edge they take in its tail.", "The rest of the states lies in shells that aren't named, such as most elements' outer s, or in no orbital, as between the atoms. Most metals' empty p shells aren't projected on, so their neighbours' counts and shares take in part of that weight.", "These states are calculated without spin–orbit coupling, which would split Ir 5d."], "structure": {"cell": {"a": 6.288, "c": 3.867}, "sites": [["Ir", "4g", 0.1451, 0.6451, 0], ["Zn", "4h", 0.345, 0.845, 0.5], ["Ga", "2a", 0, 0, 0]], "relaxed_in": "r²SCAN", "starting_structure": "a calculated one from the Alexandria database"}, "values": {"filled_shells": {"Ir 5d": {"electrons_per_atom": 8.4, "centre_eV": -3.16, "lower_mark_eV": -5.9, "upper_mark_eV": -1.2}, "Zn 3d": {"electrons_per_atom": 10.0, "centre_eV": -7.51, "lower_mark_eV": -7.9, "upper_mark_eV": -6.8}, "Ga 4s": {"electrons_per_atom": 1.3, "centre_eV": -7.74, "lower_mark_eV": -9.9, "upper_mark_eV": -4.0}, "Ga 4p": {"electrons_per_atom": 2.4, "centre_eV": -4.62, "lower_mark_eV": -8.0, "upper_mark_eV": -2.0}}, "states_at_the_fermi_level_per_eV_per_atom": 0.28, "mean_states_per_eV_per_atom_in_ranges_from_the_fermi_level": {"−1.5 to 0 eV": 0.44, "−0.3 to 0 eV": 0.19, "0 to 0.3 eV": 0.34, "0 to 1.5 eV": 0.38}, "shares_at_the_fermi_level_percent": {"Ir 5d": 49, "Ga 4p": 15, "Ga 4s": 3, "Zn 3d": 1, "the rest": 32}, "states_at_the_fermi_level_per_eV_per_atom_of_its_element": {"Ir 5d": 0.34, "Zn 3d": 0.007, "Ga 4s": 0.035, "Ga 4p": 0.21}}, "ground_state": {"method": "r²SCAN", "program": "our DFT code", "energy_above_hull_meV_per_atom": 95, "magnetic_order": "none"}, "notes_on_the_results": {"notes": ["Within 1.5 eV of the Fermi level the density of states, per eV and atom and averaged over about 0.1 eV, is highest (1.18) at −1.20 eV. It stays above half of that from −2.18 to −0.98 eV, which reaches beyond those 1.5 eV. Within 1.5 eV of the Fermi level it is lowest (0.098) at −0.50 eV."]}, "run_times": {"this_property": ["Our DFT code, r²SCAN single point with density of states (10 atoms, 324 k-points, 2,057-point k-mesh for the density of states): 15 s on 16 vCPUs (AMD EPYC)."]}}